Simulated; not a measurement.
{"formula": "Ce2CrIrP2O2", "space_group": "P-4m2", "property": "optical response and colour of a metal", "method": {"name": "r²SCAN", "program": "dft", "known_error": "In our tests on 21 metals, its reflectance near 633 nm missed the measured one by 4 percentage points in the median, but by 19 to 28 in copper, TiN and AuAl₂, and in an earlier test by 38 in VN."}, "notes": ["The spectrum is that of independent particles, without local fields or spin–orbit coupling. The free electrons' damping isn't calculated, but taken as 0.1 eV. The transitions between bands are smeared by 0.1 eV, and their lifetimes, which would smooth peaks and dips, are left out.", "A reflectance is a flat surface's at normal incidence, and the colour is that of its mirror reflection in daylight. They and ε are means over polarisations. The film is free-standing and has that mean ε, and the sunlight is AM1.5G. The sphere is far smaller than the wavelength, and a value for a range is a mean over photon energy.", "These are the figures of the magnetic order that is given, and can change much with that order. The plasma energy and colour can be far off if the moments are false. Correlation, which makes the electrons of a narrow f band heavier, is left out, so the real plasma energies are probably lower. r²SCAN misplaces the f levels of Ce, so the transitions from or to them are unreliable.", "The lowest plasmon is taken as the first energy at which ε₁ rises through zero with an ε₂ under 2, or under 5 if that zero is sharp. The strongest peak of energy loss can lie far higher. Over 8 eV ε₁ often grazes zero, so the plasmon can be many eV wide, and another zero could have counted. Its energy hasn't been tested against measurement.", "The remaining notes are on the crystal's structure and ground state.", "r²SCAN leaves the 4f electron of trivalent Ce at the Fermi level, which can make an insulator a metal. A partly filled 4f shell has several states in r²SCAN, and a calculation can end in one that is up to 0.1 eV per atom above the lowest.", "r²SCAN can give a metal moments that are too large, or that the real one lacks, and can choose the wrong order."], "values": {"unscreened_plasma_energy_of_free_electrons_eV": 1.87, "least_unscreened_plasma_energy_over_polarisations_eV": 1.02, "polarisation_of_plasmon_and_onset": "across c", "lowest_plasmon_eV": 16.18, "interband_onset_eV": null, "reflectance_percent": {"450 nm": 30, "550 nm": 33, "633 nm": 34, "650 nm": 35}, "permittivity_at_633_nm": {"ε1": 4.5, "ε2": 9.5}, "interband_ε2": {"0.5 eV": 23, "0.75 eV": 30, "1 eV": 19, "1.25 eV": 12, "1.5 eV": 12, "2 eV": 9.3, "3 eV": 7.9, "5 eV": 6.6}, "colour_CIELAB": {"L*": 65, "a*": -1, "b*": 4, "C*": 4}, "sunlight_absorbed_by_an_opaque_piece_percent": 61, "daylight_through_a_10_nm_film_percent": 44, "width_of_hyperbolic_range_eV": 0.0, "absorption_of_a_small_sphere_in_water_um2_per_um3": {"400 to 700 nm": 15, "700 to 1350 nm": 8.2}, "mean_interband_ε2_from_800_to_2500_nm": 19}, "structure": {"cell": {"a": 3.933, "c": 8.377}, "sites": [["Ce", "2g", 0, 0.5, 0.3511], ["Cr", "1a", 0, 0, 0], ["Ir", "1b", 0.5, 0.5, 0], ["P", "2g", 0, 0.5, 0.8431], ["O", "1c", 0.5, 0.5, 0.5], ["O", "1d", 0, 0, 0.5]], "relaxed_in": "r²SCAN", "starting_structure": "a calculated one from the Open Quantum Materials Database"}, "ground_state": {"method": "r²SCAN", "program": "dft", "energy_above_hull_meV_per_atom": 0, "magnetic_order": "ferromagnetic"}, "notes_on_the_results": {"notes": ["The free electrons' plasma energy is 1.87 eV (2.2 across c and 1.0 along c). The plasmon is given for light polarised across c, where the crystal conducts best. That polarisation's ε₁ first rises through zero at 0.38 eV, but with an ε₂ of 23 that is too damped to count as a plasmon. The lowest zero that is sharp, or has little loss, is the plasmon at 16.18 eV.", "Up to 8 eV, the mean ε₂ of the transitions between bands has local peaks of 30 at 0.8 eV and 7.3 at 5.9 eV. For light polarised across c, the ε₂ of the transitions between bands is already over 1 at 0.3 eV, the lowest energy that is looked at, so no onset is given. A clear window, in which it stays under 1 just above the plasmon, is looked for only where the plasmon lies under 5 eV.", "At 633 nm, by axis, ε is 5.0 + 12i across c and 3.6 + 5.0i along c. Depending on the polarisation, it reflects 39% across c and 24% along c, a contrast of 16 points by the unrounded values.", "Between 0.5 and 5 eV, a small sphere of it in water absorbs with its most prominent peak at 3.72 eV, where its cross-section for each volume is 29 μm² per μm³ and ε is 1.5 + 6.6i for the polarisation that absorbs most. By 5 eV that cross-section has risen further, to 40. The sphere's plasmon needs ε₁ near −3.5 and a small ε₂.", "From 0.60 eV to 0.90 eV, ε₁ is negative for one polarisation and positive for another, and that is the widest of several such stretches. But to count as hyperbolic it has to be larger in size than ε₂ in both, and no such range is 0.05 eV wide. Within that stretch it comes nearest at 0.72 eV, where ε is 22 + 34i across c and −3.8 + 21i along c."]}, "run_times": {"this_property": ["r²SCAN single point with independent-particle optics (8 atoms, 648 k-points, 74 empty bands, k·p interpolation between the k-points, spin-polarised): 82 min on 4 vCPUs (Intel Xeon)."]}}